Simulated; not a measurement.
{"formula": "Ag2NbF8", "space_group": "C2/m", "property": "Bader charges", "method": {"name": "r²SCAN+rVV10, with Bader's analysis of the density", "program": "our DFT code", "known_error": "In our tests on over 100 crystals, our DFT code's and VASP's mean charges of an element differed by 0.01 e in the median, and by about 0.3 e at most, in perchlorates, where our DFT code's match a calculation with all the electrons."}, "notes": ["A Bader charge is not an oxidation state: in a salt it's usually smaller, and in an alloy it also counts how the atoms share the space.", "Our own script averages the atoms' charges, and gives any maximum of the density on a bond between two like atoms of a non-metal or metalloid to those atoms.", "Electrons between the atoms, as in an electride, count as an atom's unless the density has a maximum there.", "The remaining notes are on the crystal's structure and ground state.", "Without a U, r²SCAN+rVV10 can turn an insulating oxide or halide with moments into a metal.", "r²SCAN+rVV10 can give a metal moments that are too large, or that the real one lacks, and can choose the wrong order."], "caution": "The crystal's structure or ground state is in some doubt; see the notes after the results.", "structure": {"cell": {"a": 9.526, "b": 7.66, "c": 4.448, "beta": 104.84}, "sites": [["Ag", "4i", 0.3638, 0, 0.6803], ["Nb", "2a", 0, 0, 0], ["F", "4i", 0.1262, 0, 0.7317], ["F", "4i", 0.3923, 0, 0.2004], ["F", "8j", 0.1188, 0.1778, 0.2365]], "relaxed_in": "r²SCAN+rVV10", "starting_structure": "a calculated one from the Alexandria database"}, "values": {"mean_charges_e": {"Ag": 1.09, "Nb": 3.16, "F": -0.67}, "mean_basin_volumes_Å3": {"Ag": 16.9, "Nb": 8.4, "F": 14.3}}, "ground_state": {"method": "r²SCAN+rVV10", "program": "our DFT code", "energy_above_hull_meV_per_atom": 41, "magnetic_order": "ferromagnetic", "kind_of_order_is_decided_in_this_method": false}, "notes_on_the_results": {"notes": ["The remaining notes are on the crystal's structure and ground state.", "The magnetic order is undecided, since the lowest states are too close to rank with confidence.", "The ground state's Fermi level lies about 0.5 eV below a gap of about 2.0 eV, with 1 hole between them for every 11 atoms."]}, "run_times": {"this_property": ["Our DFT code, r²SCAN+rVV10 single point with Bader charges (11 atoms, 640 k-points, spin-polarised): 40 s on 16 vCPUs (AMD EPYC)."]}}